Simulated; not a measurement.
{"formula": "Ba2RhIn", "space_group": "Amm2", "property": "relaxed structure and formation energy", "method": {"name": "r²SCAN", "program": "dft", "known_error": "On alloys and other crystals with few anions or none in our tests, it missed measured formation enthalpies by 0.05 eV per atom and volumes by 1.5% on average. Its competing phases and elements may have used any of our builds. Put on one zero, their energies agreed within 0.13 meV per atom in nine of ten, but about one magnetic run in fifty ended in another state."}, "notes": ["A learned potential took the relaxation's first steps, and DFT finished it. No distortion of lower symmetry was looked for, except any that an order of spins or orbitals brings, so the crystal may be unstable against one.", "The hull is built from a list of measured and predicted phases of these elements, in the same method. Most of those were relaxed by a learned potential and then loosely by DFT, which in a few left the potential's cell as it was.", "In our tests the cohesive energies of 22 transition metals missed by 0.4 eV per atom on average, and a compound carries its elements' errors in proportion.", "The states at the Fermi level are averaged over about 0.1 eV.", "A label such as Ba1 counts that element's sites, in the structure's order.", "The formation energy is relative to bcc Ba, fcc Rh and tetragonal In."], "caution": "Some of these results are doubtful; see the notes after them.", "values": {"formation_energy_eV_per_atom": -0.368, "energy_above_hull_meV_per_atom": 60, "cohesive_energy_eV_per_atom": 3.35, "band_gap_eV": 0.0, "states_at_fermi_level_per_eV_per_atom": 0.49, "unenhanced_sommerfeld_coefficient_mJ_per_K2_per_mol_of_atoms": 1.16, "density_g_per_cm3": 5.63, "volume_Å3_per_atom": 36.28, "magnetic_order": "none", "dimensions_of_bonding": 3, "is_polar": true, "nearest_neighbours_Å": {"Rh–In": 2.68, "Ba–Rh": 3.2, "Ba–In": 3.47}, "neighbours": {"Ba1": "2 Rh at 3.20 Å, 4 In at 3.51 Å and 6 Ba (2 at 4.19 and 4 at 4.45 Å) [1 more Rh at 4.20 Å]", "Ba2": "3 In (2 at 3.47 and 1 at 3.81 Å), 4 Rh at 3.63 Å and 6 Ba (2 at 4.19 and 4 at 4.45 Å)", "Rh": "2 In at 2.68 Å (127° apart) and 6 Ba (2 at 3.20 and 4 at 3.63 Å)", "In": "2 Rh at 2.68 Å (127° apart) and 7 Ba (2 at 3.47, 4 at 3.51 and 1 at 3.81 Å)"}, "lowest_mixture_of_other_formulas": [{"formula": "Ba2Rh2In", "space_group": "C2/c", "share_of_atoms": 0.5, "formation_energy_eV_per_atom": -0.418, "structure_is_from": "OQMD"}, {"formula": "BaIn", "space_group": "Cmcm", "share_of_atoms": 0.3, "formation_energy_eV_per_atom": -0.579, "structure_is_from": "the Materials Project"}, {"formula": "Ba3Rh", "space_group": "C2/m", "share_of_atoms": 0.2, "formation_energy_eV_per_atom": -0.224, "structure_is_by_analogy": true}], "energy_above_that_mixture_meV_per_atom": 60}, "structure": {"cell": {"a": 4.791, "b": 4.79, "c": 12.646}, "sites": [["Ba", "2a", 0, 0, 0], ["Ba", "2b", 0.5, 0, 0.2717], ["Rh", "2a", 0, 0, 0.6682], ["In", "2b", 0.5, 0, 0.5728]], "relaxed_in": "r²SCAN", "before_relaxation": {"source": "a calculated one from the Alexandria database", "space_group": "Amm2", "cell": {"a": 4.738, "b": 4.852, "c": 12.614}, "sites": [["Ba", "2a", 0, 0, 0], ["Ba", "2b", 0.5, 0, 0.2774], ["Rh", "2a", 0, 0, 0.6822], ["In", "2b", 0.5, 0, 0.5786]]}}, "notes_on_the_results": {"notes": ["In a separate calculation of its elastic constants at 0 K, a strain lowered the structure's energy, so it came out mechanically unstable. These values are for it undistorted.", "Another structure of this formula, one from Alexandria in space group Cm, lies 38 meV per atom below the crystal. That structure has a formation energy of −0.406 eV per atom and 41.0 Å³ per atom, and is listed with 4 atoms in its primitive cell. On its own mesh of k-points, that structure's gap is zero in r²SCAN.", "No moments survive from a start with parallel spins."]}, "run_times": {"relaxation_and_ground_state": ["The learned potential PET-MAD, first guess at the structure, which DFT may not use (4 atoms): 10 s on 4 vCPUs (AMD EPYC).", "r²SCAN single point, 3 runs (4 atoms): from 6 s (216 k-points, light settings) to 21 s (216 k-points, spin-polarised, light settings) on 4 vCPUs (Intel Xeon), summing to 40 s.", "r²SCAN relaxation (4 atoms, 256 k-points, 7 steps): 36 s on 4 vCPUs (Intel Xeon).", "r²SCAN relaxation (4 atoms, 1,512 k-points, 6 steps): 36 s on 16 vCPUs (Intel Xeon).", "r²SCAN single point with band energies (4 atoms, 288 k-points, bands at 256 k-points): 41 s on 4 vCPUs (Intel Xeon).", "Together these used 18 vCPU-minutes."]}}